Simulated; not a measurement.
{"formula": "CsK2V3F12", "space_group": "P-1", "property": "relaxed structure and formation energy", "method": {"name": "r²SCAN+U (U = 1 eV on V)", "program": "dft", "known_error": "On oxides and halides with a U in our tests, it missed measured formation enthalpies by 0.03 eV per atom and volumes by 1% on average. Its competing phases and elements may have used any of our builds. Put on one zero, their energies agreed within 0.13 meV per atom in nine of ten, but about one magnetic run in fifty ended in another state."}, "notes": ["A learned potential took the relaxation's first steps, and DFT finished it. No distortion of lower symmetry was looked for, except any that an order of spins or orbitals brings, so the crystal may be unstable against one.", "The hull is built from a list of measured and predicted phases of these elements, in the same method. Most of those were relaxed by a learned potential and then loosely by DFT, which in a few left the potential's cell as it was.", "The energies of the metals with a U, and of O₂, F₂ and Cl₂, each have a shift that is fitted to measured formation enthalpies.", "In our tests on fluorides of Cr and Co, the method favoured the metal's higher valence by about 0.2 eV per metal atom, which bears on the energy above the hull.", "A label such as V1 counts that element's sites, in the structure's order.", "The crystal's structure is within 0.1 Å of space group C2/m.", "The formation energy is relative to bcc Cs, bcc K, V's fitted energy and F₂'s fitted energy.", "Our list of phases has no other structure of this formula, so none was compared.", "In our tests on five chlorides and bromides, the gap in r²SCAN with a U was up to 1.5 eV too narrow. We have tested no fluoride, whose gap may be several eV too narrow.", "r²SCAN+U can choose the wrong magnetic order, or give one to a crystal that really has none.", "With a U, an order of the d orbitals can distort a crystal far more than it really does."], "caution": "Some of these results are doubtful; see the notes after them.", "structure": {"cell": {"a": 7.308, "b": 7.479, "c": 7.485, "alpha": 60.04, "beta": 65.3, "gamma": 65.28}, "sites": [["Cs", "1a", 0, 0, 0], ["K", "2i", 0.0892, 0.676, 0.6734], ["V", "1d", 0.5, 0, 0], ["V", "1e", 0.5, 0.5, 0], ["V", "1f", 0.5, 0, 0.5], ["F", "2i", 0.2128, 0.028, 0.5557], ["F", "2i", 0.2138, 0.5556, 0.0266], ["F", "2i", 0.2261, 0.122, 0.1252], ["F", "2i", 0.427, 0.1014, 0.7349], ["F", "2i", 0.4277, 0.7246, 0.0994], ["F", "2i", 0.4648, 0.297, 0.3071]], "relaxed_in": "r²SCAN+U (U = 1 eV on V)", "before_relaxation": {"source": "a calculated one from the Alexandria database", "space_group": "R-3m", "cell": {"a": 7.645, "c": 18.833}, "sites": [["Cs", "3a", 0, 0, 0], ["K", "6c", 0, 0, 0.3672], ["V", "9d", 0.5, 0, 0.5], ["F", "18h", 0.1275, 0.8725, 0.1484], ["F", "18h", 0.1349, 0.8651, 0.7342]]}}, "values": {"formation_energy_eV_per_atom": -3.18, "energy_above_hull_meV_per_atom": 45, "band_gap_eV": 1.69, "gap_is_direct": true, "least_direct_gap_eV": 1.69, "density_g_per_cm3": 3.17, "volume_Å3_per_atom": 17.25, "magnetic_order": "ferromagnetic", "kind_of_order_is_decided_in_this_method": false, "net_moment_μB_per_formula_unit": 6.0, "dimensions_of_bonding": 3, "is_polar": false, "nearest_neighbours_Å": {"V–F": 1.86, "K–F": 2.51, "Cs–F": 2.8}, "neighbours": {"Cs": "10 F at 2.80 to 3.10 Å", "K": "6 F (5 at 2.51 to 2.85 and 1 at 3.42 Å) [7 more F at 3.83 to 3.93 Å]", "V1, V2 and V3": "6 F at 1.86 to 2.04 Å [VF₆ octahedron, angles 86 to 94°]", "F1 and F2": "1 V at 1.90 Å, 2 K at 2.74 to 2.85 Å and 1 Cs at 2.96 Å", "F3": "1 V at 1.86 Å, 1 K at 2.51 Å and 1 Cs at 2.80 Å", "F4 and F5": "2 V at 1.96 to 2.04 Å (139° apart) and 1 Cs at 3.09 to 3.10 Å", "F6": "2 V at 1.93 and 2.00 Å (145° apart) and 1 K at 3.42 Å"}, "shortest_distances_of_other_pairs_Å": {"Cs–V": 3.65, "V–V": 3.74, "Cs–K": 3.94}, "lowest_mixture_of_other_formulas": [{"formula": "KVF4", "space_group": "Pnma", "share_of_atoms": 0.5, "formation_energy_eV_per_atom": -3.221, "structure_is_from": "the Materials Project"}, {"formula": "Cs2KV3F12", "space_group": "R-3m", "share_of_atoms": 0.5, "formation_energy_eV_per_atom": -3.229, "structure_is_from": "Alexandria"}], "energy_above_that_mixture_meV_per_atom": 45}, "notes_on_the_results": {"notes": ["The lowest orders that were compared lie within 1 meV per magnetic atom of each other, so in this method the crystal would order only below about 10 K, if at all, unless other pairs of spins couple more strongly.", "The crystal's relaxation moved far from the starting structure.", "The crystal's relaxation began in space group R-3m with 18 atoms in the primitive cell, and didn't keep that symmetry.", "Through its 6 F, each V shares corners with 4 V (V–F–V 139 to 145°). That count leaves out Cs and K.", "The magnetic order is undecided, since an order that lay near or below parallel spins in rougher runs has no final run on this structure.", "Occupations of the d shells' natural orbitals, out of 1 for each spin, with U = 1 eV on V: V2, majority 0.99, 0.98, 0.23, 0.17, 0.13 and minority 0.19, 0.15, 0.10, 0.07, 0.06; V3, majority 0.99 × 2, 0.23, 0.16, 0.14 and minority 0.19, 0.15, 0.10, 0.07, 0.06; V1, majority 0.99 × 2, 0.24, 0.16, 0.13 and minority 0.20, 0.15, 0.10, 0.08, 0.06.", "The electrons with a U may settle in several states, and this is the lowest that a search found in this cell. The orbitals with a U have less symmetry than the starting structure, and the atoms were free to follow.", "The band gap is direct, at the zone-boundary point k = (0.5, 0.5, 0.5). Both edges of the gap belong to the majority spin. The valence bands are as high at the zone-boundary point k = (0.5, 0.5, 0), to within 0.01 eV. The conduction bands are as low at Γ, to within 0.01 eV. Here k is in the reciprocal axes of the conventional cell."]}, "run_times": {"relaxation_and_ground_state": ["The learned potential PET-OMat, first guess at the structure, which DFT may not use (18 atoms): 11 s on 4 vCPUs (AMD EPYC).", "r²SCAN+U single point, 9 runs (18 atoms): from 13 s (3×3×3 k-mesh, light settings) to 31 s (4×4×4 k-mesh, spin-polarised, light settings) on 4 vCPUs (Intel Xeon), summing to 3.6 min.", "r²SCAN+U single point, 17 runs (spin-polarised): from 10 s (18 atoms, 3×3×3 k-mesh, light settings) to 1.7 min (36 atoms, 64 k-points, light settings) on 16 vCPUs (Intel Xeon), summing to 9.0 min.", "r²SCAN+U search for the lowest filling of the orbitals, 4 runs (18 atoms, spin-polarised, light settings): from 55 s (8 k-points) to 8.2 min (12 k-points) on 4 vCPUs (Intel Xeon), summing to 18 min.", "r²SCAN+U relaxation, 9 runs (spin-polarised): from 8 s (18 atoms, 3×3×3 k-mesh, 2 steps) to 3.8 min (18 atoms, 128 k-points, 15 steps) on 16 vCPUs (Intel Xeon), summing to 7.8 min.", "r²SCAN+U single point with band energies, 2 runs (18 atoms, 128 k-points, spin-polarised): 50 s (bands at 75 k-points) and 54 s (bands at 154 k-points) on 16 vCPUs (Intel Xeon).", "Together these used 6.3 vCPU-hours."]}}